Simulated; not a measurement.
{"formula": "SrLa2F8", "space_group": "Cm", "property": "Seebeck coefficient against doping and temperature", "of": {"carriers": "electrons"}, "method": {"name": "Boltzmann equation at a constant relaxation time, on r²SCAN's bands with spin–orbit coupling", "program": "The DFT code and BoltzTraP2 26.3.1", "known_error": "In our only tests with gaps over 1 eV in r²SCAN, on three oxides and TiCoSb, whose gaps reach 2.2 eV, it fell short of all 14 measured coefficients, typically by a third."}, "notes": ["BoltzTraP2 interpolated the bands from 130 k-points that symmetry leaves distinct, and misses further points near the edges by about 1 meV.", "Each mass is that of one parabolic band with as many electrons and the same conductivity or Seebeck coefficient.", "The values without an axis are for grains of all orientations side by side. In so low a symmetry the axes are the conductivity's principal ones, which are found anew at each doping and temperature.", "While one sign of carrier conducts, the coefficient depends on how the relaxation time changes with energy, and not on its length. The second set of values has scattering in proportion to the density of states, which in doped crystals missed measurements by more, nearly always falling short, and sometimes had the wrong sign.", "Doping only moves the Fermi level in the static crystal's bands, which is crude at 10²¹ per cm³. Phonon drag and polarons are left out, and whether the crystal can be so doped or so heated isn't calculated.", "The remaining notes are on the crystal's structure and ground state.", "The gap of a halide in r²SCAN is typically 25 to 35% too narrow, by our tests."], "caution": "Some of these results are doubtful; see the notes after them.", "values": {"net_doping_per_cm3": [1e+18, 1e+19, 1e+20, 1e+21], "seebeck_coefficient_microvolt_per_K": {"300 K": [-903, -705, -506, -308], "600 K": [-948, -750, -551, -353], "900 K": [-969, -770, -572, -373]}, "seebeck_coefficient_with_scattering_by_density_of_states_microvolt_per_K": {"300 K": [-907, -708, -510, -312], "600 K": [-949, -751, -552, -354], "900 K": [-971, -773, -574, -376]}, "seebeck_coefficient_by_axis_microvolt_per_K": {"best conducting": {"300 K": [-913, -715, -516, -318], "600 K": [-956, -757, -559, -360], "900 K": [-975, -777, -578, -379]}, "second": {"300 K": [-898, -700, -501, -303], "600 K": [-948, -749, -551, -352], "900 K": [-968, -769, -571, -372]}, "third": {"300 K": [-890, -692, -493, -294], "600 K": [-932, -734, -535, -336], "900 K": [-955, -757, -558, -360]}}, "conductivity_over_relaxation_time_1e18_per_ohm_m_s": {"300 K": [0.00016, 0.0016, 0.016, 0.16], "600 K": [0.00011, 0.0011, 0.011, 0.11], "900 K": [8.2e-05, 0.00082, 0.0082, 0.081]}, "conductivity_over_relaxation_time_by_axis_1e18_per_ohm_m_s": {"best conducting": {"300 K": [0.00023, 0.0023, 0.023, 0.22], "600 K": [0.00017, 0.0017, 0.017, 0.16], "900 K": [0.00013, 0.0013, 0.013, 0.13]}, "second": {"300 K": [0.00013, 0.0013, 0.013, 0.13], "600 K": [8.6e-05, 0.00086, 0.0086, 0.084], "900 K": [6.4e-05, 0.00064, 0.0064, 0.063]}, "third": {"300 K": [0.00013, 0.0013, 0.013, 0.12], "600 K": [7.5e-05, 0.00075, 0.0075, 0.073], "900 K": [5.2e-05, 0.00052, 0.0052, 0.051]}}, "fermi_level_above_the_conduction_band_bottom_eV": {"300 K": [-0.23, -0.17, -0.11, -0.05], "600 K": [-0.5, -0.38, -0.26, -0.14], "900 K": [-0.78, -0.6, -0.42, -0.24]}, "conductivity_mass_in_electron_masses": {"300 K": [170, 170, 170, 180], "600 K": [260, 260, 260, 260], "900 K": [340, 340, 340, 350]}, "seebeck_mass_in_electron_masses": {"300 K": [24, 24, 24, 23], "600 K": [17, 17, 17, 17], "900 K": [13, 13, 13, 13]}, "highest_power_factor_over_relaxation_time_1e10_W_per_m_K2_s": {"300 K": 1.5, "600 K": 1.3, "900 K": 1.1}, "doping_at_that_power_factor_per_cm3": {"300 K": 1e+21, "600 K": 1e+21, "900 K": 1e+21}, "seebeck_coefficient_at_that_power_factor_microvolt_per_K": {"300 K": -308, "600 K": -353, "900 K": -373}, "gap_of_these_bands_eV": 7.29}, "structure": {"cell": {"a": 7.289, "b": 10.835, "c": 4.458, "beta": 105.52}, "sites": [["Sr", "2a", 0, 0, 0], ["La", "4b", 0.0111, 0.3204, 0.3853], ["F", "2a", 0.3737, 0, 0.0828], ["F", "2a", 0.6507, 0, 0.6872], ["F", "4b", -0.0016, 0.2322, 0.8763], ["F", "4b", 0.1976, 0.1337, 0.4412], ["F", "4b", 0.3141, 0.3656, 0.2851]], "relaxed_in": "r²SCAN", "starting_structure": "a calculated one from the Alexandria database"}, "ground_state": {"method": "r²SCAN", "program": "dft", "energy_above_hull_meV_per_atom": 72, "magnetic_order": "none"}, "notes_on_the_results": {"notes": ["The electrons are so heavy that they may hop rather than move in bands, which the calculation assumes.", "The bands have a gap of 7.29 eV, against a gap of 7.37 eV without spin–orbit coupling. r²SCAN puts empty f bands too low and filled ones too high, so these results would be unreliable if the narrow f bands of La lay near a band edge, which this calculation doesn't tell.", "Within 0.3 eV of their bottom, the conduction bands have minima at the zone-boundary point k = (0.5, 0.5, 0) (one valley), at the zone-boundary point k = (0, 1, 0) (one valley, 0.02 eV higher), at Γ (one valley, 0.06 eV higher), at Γ (one valley, shared by 2 bands, 0.11 eV higher) and further off at other points. Here k is in the reciprocal axes of the conventional cell. Valleys with a barrier of under 15 meV between them count as one.", "The highest power factor is sought among the dopings of 10¹⁷ to 10²¹ per cm³ that give the coefficient the carriers' own sign, and leave the Fermi level within 0.5 eV of the gap. At 300, 600 and 900 K it is still rising at one of those limits."]}, "run_times": {"this_property": ["r²SCAN+SOC single point with band energies, 2 runs (11 atoms, 75 k-points): 29 s (bands at 72 k-points) and 47 s (bands at 98 k-points) on 16 vCPUs (Intel Xeon).", "BoltzTraP2, band interpolation and Boltzmann transport (11 atoms, 50 bands, 130 irreducible k-points): 17 s on 4 vCPUs (AMD EPYC).", "BoltzTraP2, band interpolation and search for valleys (11 atoms, 50 bands, 130 irreducible k-points): 3 s on 4 vCPUs (AMD EPYC).", "Together these used 22 vCPU-minutes."]}}